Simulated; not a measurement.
{"property": "capture of carriers at a defect's level", "host": "zinc-blende GaAs", "formula": "GaAs", "space_group": "F-43m", "defect": "Fe on a site of Ga", "symbol": "Fe_Ga", "level": "(0/-1)", "series": ["Capture at the levels of Fe_Ga in zinc-blende GaAs", "Capture at the (0/-1) level of Fe_Ga in zinc-blende GaAs, alone and with a neighbouring defect", "Capture at the (0/-1) level of defects on a site of Ga in zinc-blende GaAs", "Capture at the (0/-1) level of Fe on a cation's site, in several hosts"], "method": "Every value is calculated by DFT, and not measured, in our plane-wave PAW DFT code. Each is under its method's name: the screened hybrid HSE06; DD-r²SCAN, which is r²SCAN with a share of 1/ε∞ = 0.086 of unscreened exact exchange; the middle-range hybrid HISS; or plain r²SCAN, whose gap is too narrow. The cell has 216 sites, on r²SCAN's lattice, with one mean-value k-point and smooth cutoffs centred on 390 eV (HSE06 and HISS) and 510 eV (DD-r²SCAN and r²SCAN). The defect's runs and the band edges take large frozen cores for As. Each charge's start came from a search of many sites, shapes and spins in r²SCAN and HSE06. HSE06 relaxed those starts. To find two states that a downhill path joins, one charge's structure is then given the other charge and relaxed. Each method relaxed both states at those spins, and followed each along the line through the minima, with closed shells kept unpolarised. Lower electronic states were searched for at both minima's structures, and not at the other points. The points take a looser SCF tolerance than the default, which moved a test's energy by under 0.2 meV. Where the carrier leaves its orbital on the defect, the difference of the two curves is extended as a straight line. Levels have Kumagai and Oba's correction (Phys. Rev. B 89, 195205), and count from that method's own band edges. The ions beyond the cell are added, as a second vibration that a point charge displaces, to the relaxation energies, Huang–Rhys factors, light, barriers and cross-sections. Cross-sections follow Alkauskas, Yan and Van de Walle (Phys. Rev. B 90, 075202), on each method's anharmonic curves. All take HSE06's electron–phonon coupling with the bands within 26 meV of the edge, uncorrected for the cell's charge, and a point charge's Sommerfeld factor at HSE06's harmonic mean mass. That analysis is by our own code. There is no spin–orbit coupling, dispersion term, vibrational entropy or narrowing of the gap by vibrations.", "lab_check": {"result": "This kind missed most of the marks that were set before it was compared with measurements. Only its levels passed. The figures are HSE06's, mostly for Si, Ge and GaN, and no gate oxide or silicon nitride was checked.", "levels": "Passed in HSE06 and DD-r²SCAN, and missed in the other two. 55 of 57 were found, and missed by 0.13 eV on average (10% of the gap), and by up to 0.67. DD-r²SCAN's missed by 0.13, HISS's by 0.18 and r²SCAN's by 0.28. Differences within a host missed by 0.14 eV, which is 90% of their mean size, though those over 0.2 eV had the right sign in 93% of pairs. The only three in oxides (Ga₂O₃ and ZnO) were all about 0.4 eV too shallow (34 to 71% of their depth). HSE06's gaps of GaN and AlN are 8% too narrow, and the other hybrids' 5 to 16% too wide. Oxides' gaps may be further off.", "relaxation_energies": "Missed. 20 were too large by 0.17 eV on average (53% of the measured mean), as an offset and not a factor, and the other hybrids' were larger still. In GaN about 0.07 eV of that comes from how the measured ones are defined. Changes within a host were good to 28%, and those over 0.1 eV had the right sign in 96% of pairs. Ten phonon energies were 37% too low, largely as they leave out the ions beyond the cell.", "light": "Missed. All 16 energies were too low, by 0.45 eV on average (17%; DD-r²SCAN's missed by 12% and HISS's by 11%) and by up to 1.3 in ZnO, though changes over 0.2 eV within a host all had the right sign. Ten widths in GaN were within 11% on average, but their order was unreliable.", "cross_sections": "Missed badly. 30 of 44 got a value. The 16 that release under three times their relaxation energy were off by a median factor of 10, and by up to 10⁵. The other 14 were off by a median factor of about 6,000, and by up to 10¹⁰ or more, nearly all too low, as were all 7 at attractive centres.", "barriers": "Missed. The cross-sections' own had a value for only 11, which missed by 0.02 eV on average, or as much as their size. Of the 16 classical barriers on the curves, 8 were under 0.1 eV, and the rest were 0.12 to 2.3 eV. So a high barrier or a small cross-section here doesn't show that the real capture is slow."}, "known_error": "A random sample, of 69 levels of 25 defects, was repeated in HSE06 in a cell about twice as large, at one k-point. In gaps over 2 eV the levels moved by 0.3% of the gap on average, the relaxation energies by 1.5% of their mean and the barriers by 5% of theirs. In narrower gaps those were 1.3%, 7% and 27%, the last mostly in a few cases. Cross-sections typically moved under twofold, but at worst by over 10⁵ (in Ge). By the later, fuller set of those repeats, about one in nine distances between the minima, and one in seven Huang–Rhys factors, moved by 10% or more. Searching 26 crossings in all coordinates changed their barriers by about 20% of their mean, and lowered 5 by over 0.1 eV. In a small cell, VASP's HSE06 repeated 172 sums of the two relaxation energies to 0.3% of their mean in the wider gaps, and to 0.5% in the narrower. In one more it ended in another electronic state, and was 55% higher. A barrier that rests on an extended curve is rough. Searching 47 defects again, with three times the random moves, found a state that was over 0.1 eV lower at 5 of their 154 stable charges (3%), all in oxides.", "definitions": "Q is the mass-weighted distance along the straight line from the higher charge's minimum (x = 0) to the lower's (x = 1). A charge's relaxation energy is its energy at the other's structure above its own minimum. Its phonon energy is from the cell's curvature along Q about that minimum, and its Huang–Rhys factor counts the phonons in its relaxation. A barrier on the curves is the least classical energy at which the two states meet, with the carrier at its band's edge. Tunnelling or a crossing off the line can make a real activation energy far lower, and a repulsive centre's field adds to it. Marcus's is (released − λ)²/4λ, for the mean relaxation energy λ, where the two are within twofold. A capture is inverted if it releases more than the final charge's relaxation energy. Light's energies are vertical ones, between the level and that band's edge. They're given where they lie in the gap and both charges keep the carrier on the defect, and don't show that it glows. A width is at half height, for a Gaussian. It takes one vibration along the line for all those in the cell, and so is narrower than they would give wherever soft and stiff ones both take part. A cross-section is for direct capture by many phonons alone, into one final structure, and is the coefficient over √(3kT/m), with the density-of-states mass. It leaves out capture through excited or hydrogen-like states, other vibrations, Auger capture and light, so a real one can be far larger. The carrier is taken to be in its band, though many oxides trap holes by themselves. A host's atom between the sites, with an empty site beside it, has sometimes just swung aside by about 1 Å, with its bonds whole. A small v is a vacancy.", "notes_with_values_in_HSE06_unless_they_name_another_method": ["Some of these results are doubtful; see the notes after them."], "band_gap_eV": {"HSE06": 1.35, "DD-r²SCAN": 1.35, "HISS": 1.72, "r²SCAN": 0.96}, "level_above_valence_band_eV": {"HSE06": 0.34, "DD-r²SCAN": 0.56, "HISS": 0.16, "r²SCAN": 0.48}, "distance_between_the_minima_u½Å": {"HSE06": 1.14, "DD-r²SCAN": 1.09, "HISS": 1.17, "r²SCAN": 1.05}, "longest_move_of_an_atom_Å": {"HSE06": 0.03, "DD-r²SCAN": 0.03, "HISS": 0.03, "r²SCAN": 0.03}, "part_of_each_relaxation_energy_from_ions_beyond_the_cell_eV": 0.01, "states": [{"charge": 0, "net_spin_μB": 5, "structure_in_HSE06": "One Fe lies on a 4-fold site of Ga, with 4 As at 2.44 Å.", "relaxation_energy_eV": {"HSE06": 0.08, "DD-r²SCAN": 0.07, "HISS": 0.09, "r²SCAN": 0.07}, "phonon_energy_meV": {"HSE06": 20, "DD-r²SCAN": 20, "HISS": 21, "r²SCAN": 19}, "Huang_Rhys_factor": {"HSE06": 3.6, "DD-r²SCAN": 3.3, "HISS": 4.0, "r²SCAN": 3.0}}, {"charge": -1, "net_spin_μB": 4, "structure_in_HSE06": "One Fe lies on a 4-fold site of Ga, with 4 As at 2.45 to 2.46 Å.", "relaxation_energy_eV": {"HSE06": 0.08, "DD-r²SCAN": 0.08, "HISS": 0.09, "r²SCAN": 0.07}, "phonon_energy_meV": {"HSE06": 21, "DD-r²SCAN": 21, "HISS": 22, "r²SCAN": 20}, "Huang_Rhys_factor": {"HSE06": 3.6, "DD-r²SCAN": 3.3, "HISS": 4.0, "r²SCAN": 3.0}}], "electron_capture": {"reaction": "Fe_Ga(0) + e⁻ → Fe_Ga(-1)", "centre": "neutral", "energy_released_eV": {"HSE06": 1.01, "DD-r²SCAN": 0.79, "HISS": 1.56, "r²SCAN": 0.47}, "barrier_on_the_curves_eV": {"HSE06": "over 2.5", "DD-r²SCAN": 1.6, "HISS": "over 2.5", "r²SCAN": 0.59}, "Marcus's_barrier_eV": {"HSE06": "over 2.5", "DD-r²SCAN": 1.7, "HISS": "over 2.5", "r²SCAN": 0.63}, "emitted_light_eV": {"HSE06": 0.93, "DD-r²SCAN": 0.71, "HISS": 1.46, "r²SCAN": 0.41}, "its_width_at_0_K_eV": {"HSE06": 0.1, "DD-r²SCAN": 0.1, "HISS": 0.11, "r²SCAN": 0.09}, "absorbed_light_that_frees_the_carrier_eV": {"HSE06": 1.1, "DD-r²SCAN": 0.86, "HISS": 1.65, "r²SCAN": 0.54}, "doubts_on_the_cross_section": "In HSE06 the capture releases over three times its relaxation energy, where one vibration gives far too little, and other routes usually take over.", "direct_multiphonon_cross_section_at_300_K_cm²": {"HSE06": "under 1e-24", "DD-r²SCAN": "under 1e-24", "HISS": "under 1e-24", "r²SCAN": 6.2e-23}, "in_HSE06": {"coupling_eV_per_u½Å": 0.0021, "coupling_taken_at": "Fe_Ga(0)", "Sommerfeld_factor_at_300_K": 1.0}}, "hole_capture": {"reaction": "Fe_Ga(-1) + h⁺ → Fe_Ga(0)", "centre": "attractive", "energy_released_eV": {"HSE06": 0.34, "DD-r²SCAN": 0.56, "HISS": 0.16, "r²SCAN": 0.48}, "barrier_on_the_curves_eV": {"HSE06": 0.21, "DD-r²SCAN": 0.88, "HISS": 0.01, "r²SCAN": 0.75}, "Marcus's_barrier_eV": {"HSE06": 0.2, "DD-r²SCAN": 0.79, "HISS": 0.01, "r²SCAN": 0.66}, "emitted_light_eV": {"HSE06": 0.26, "DD-r²SCAN": 0.49, "HISS": 0.07, "r²SCAN": 0.42}, "its_width_at_0_K_eV": {"HSE06": 0.1, "DD-r²SCAN": 0.1, "r²SCAN": 0.09}, "absorbed_light_that_frees_the_carrier_eV": {"HSE06": 0.42, "DD-r²SCAN": 0.64, "HISS": 0.26, "r²SCAN": 0.55}, "doubts_on_the_cross_section": "In HSE06 the capture releases over three times its relaxation energy, where one vibration gives far too little, and other routes usually take over. An attractive centre often captures much faster through its hydrogen-like states.", "direct_multiphonon_cross_section_at_300_K_cm²": {"HSE06": 1.8e-17, "DD-r²SCAN": 6.8e-23, "HISS": 1.7e-15, "r²SCAN": 1.1e-21}, "its_range_among_the_hybrids_in_decades": 7.4, "in_HSE06": {"coupling_eV_per_u½Å": 0.0039, "coupling_taken_at": "Fe_Ga(0)", "Sommerfeld_factor_at_300_K": 4.5, "coefficient_at_300_K_cm³_per_s": 2.7e-10, "cross_section_cm²": {"150 K": 4.3e-18, "450 K": 4.6e-17}, "its_activation_energy_near_300_K_eV": 0.06}}, "agreement_between_methods": {"the_level_lies": {"in the gap's lower half": "HSE06, DD-r²SCAN and HISS", "in the gap's upper half": "r²SCAN"}, "the_lower_barrier_on_the_curves_is": {"the hole's": "HSE06, DD-r²SCAN and HISS", "the electron's": "r²SCAN"}, "the_electron's_capture_is": {"inverted": "HSE06, DD-r²SCAN, HISS and r²SCAN"}, "the_hole's_capture_is": {"inverted": "HSE06, DD-r²SCAN, HISS and r²SCAN"}, "range_of_λ_among_the_hybrids_as_percent_of_its_mean": 22}, "atoms_in_HSE06": {"orbital_that_takes_the_carrier": "By Löwdin's projections at x = 0.5 and one k-point, which can make like atoms differ, it has 92% on Fe1 (mostly d), and 0% on the half of the atoms that is furthest from the defect.", "bonds_and_near_distances_that_change_most_Å_from_0_to_-1": ["As4–Ga6 2.457 → 2.427", "Ga3–As2 2.457 → 2.427", "As4–Ga5 2.457 → 2.427", "Ga4–As3 2.457 → 2.427", "Ga9–As1 2.456 → 2.428", "Ga8–As1 2.456 → 2.428"], "columns": "atom | place at x = 0, in Å from the defect's middle | move to x = 1, in Å | moments at x = 0 and 1, in μB | Bader charges likewise", "nearest_atoms": ["Fe1 | 0.00 0.00 0.00 | 0.00 0.00 0.00 | 3.85 3.54 | 0.91 0.81", "As1 | -1.41 1.41 -1.41 | -0.01 0.01 -0.02 | 0.12 0.04 | -0.85 -0.86", "As2 | -1.41 -1.41 1.41 | 0.00 0.00 0.01 | 0.14 0.05 | -0.85 -0.86", "As3 | 1.41 1.41 1.41 | 0.00 0.01 0.01 | 0.14 0.05 | -0.85 -0.86", "As4 | 1.41 -1.41 -1.41 | 0.00 0.00 -0.02 | 0.14 0.05 | -0.85 -0.86", "Ga1 | 2.83 -2.83 -0.01 | -0.01 0.01 -0.03 | 0.02 0.01 | 0.81 0.81", "Ga2 | -2.84 -2.83 0.00 | 0.01 0.01 0.03 | 0.02 0.01 | 0.81 0.81", "Ga3 | -2.84 0.00 2.83 | 0.01 -0.03 0.00 | 0.02 0.01 | 0.81 0.81", "Ga4 | 0.00 2.84 2.83 | 0.03 0.00 0.00 | 0.02 0.01 | 0.81 0.81", "Ga5 | 0.00 -2.83 -2.84 | 0.03 0.00 0.00 | 0.02 0.01 | 0.81 0.81", "Ga6 | 2.83 0.00 -2.84 | -0.01 -0.03 0.00 | 0.02 0.01 | 0.81 0.81", "Ga7 | 2.83 2.84 0.00 | -0.01 -0.01 0.03 | 0.02 0.01 | 0.81 0.81", "Ga8 | -0.01 2.83 -2.84 | -0.02 -0.01 0.00 | 0.02 0.01 | 0.81 0.81", "Ga9 | -2.83 0.01 -2.84 | 0.01 0.03 0.00 | 0.02 0.01 | 0.81 0.81"]}, "curves_in_HSE06": {"columns": "x | Q in u½Å | the cell's energy in eV above its own minimum, of Fe_Ga(0) | of Fe_Ga(-1). Brackets mark a point that the curve leaves out, as one charge's electrons are changing their state there or before it, and a dash one that wasn't obtained.", "points": ["-6.69 | -7.62 | 2.586 | 3.497", "-4.82 | -5.49 | 1.388 | 2.076", "-3.09 | -3.52 | 0.589 | 1.061", "-1.46 | -1.66 | 0.135 | 0.395", "0.00 | 0.00 | 0.000 | 0.067", "0.25 | 0.28 | 0.004 | 0.038", "0.50 | 0.57 | 0.016 | 0.017", "0.75 | 0.85 | 0.037 | 0.004", "1.00 | 1.14 | 0.066 | 0.000", "2.43 | 2.77 | 0.401 | 0.145", "3.90 | 4.44 | 1.058 | 0.612", "5.34 | 6.08 | (1.755) | 1.413", "6.81 | 7.76 | – | 2.615"]}, "host_crystal": {"primitive_cell_Å": ["2.8340 -2.8341 0.0000", "-2.8340 0.0000 -2.8340", "2.8340 2.8341 0.0000"], "supercell_matrix": [[3, 6, 3], [3, 0, 3], [3, 0, -3]], "nearest_image_Å": 17, "means_over_directions_in_r²SCAN": {"optical_permittivity": 11.67, "static_permittivity": 13.6, "mean_longitudinal_optical_phonon_meV": 36}, "masses_of_one_band_and_valley_in_HSE06": {"electron": {"density_of_states": 0.061, "harmonic_mean": 0.061}, "hole": {"density_of_states": 0.58, "harmonic_mean": 0.13}}}, "notes_on_the_results": {"notes_with_values_in_HSE06_unless_they_name_another_method": ["In this host bonds that should be equal can come out slightly unequal. "]}, "run_times": ["HSE06 relaxation and search for lower electronic states in our DFT code, 3 runs (216 atoms): 53 to 151 s each on one H100.", "HSE06 in our DFT code: both charges' relaxations, the points of both curves, and the searches for lower electronic states (216 atoms): 720 s on one H100.", "HSE06 relaxation of the perfect supercell, and band edges in the primitive cell, in our DFT code (216 atoms): 14 s on one H200.", "HSE06 electron–phonon couplings with the band edges in our DFT code (216 atoms): 216 s on one H100.", "DD-r²SCAN in our DFT code: both charges' relaxations, the points of both curves, and the searches for lower electronic states (216 atoms): 1,061 s on one H100.", "DD-r²SCAN relaxation of the perfect supercell, and band edges in the primitive cell, in our DFT code (216 atoms): 17 s on one H100.", "HISS in our DFT code: both charges' relaxations, the points of both curves, and the searches for lower electronic states (216 atoms): 867 s on one H100.", "HISS relaxation of the perfect supercell, and band edges in the primitive cell, in our DFT code (216 atoms): 31 s on one H200.", "r²SCAN in our DFT code: both charges' relaxations, the points of both curves, and the searches for lower electronic states (216 atoms): 5,726 s on 32 vCPUs (AMD EPYC 9755).", "r²SCAN relaxation of the perfect supercell, and band edges in the primitive cell, in our DFT code (216 atoms): 69 s on 32 vCPUs (AMD EPYC 9755)."]}